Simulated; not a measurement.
{"formula": "Mg4Zn3Sn", "space_group": "P4/mmm", "property": "Bader charges", "method": {"name": "r²SCAN, with Bader's analysis of the density", "program": "our DFT code", "known_error": "In our tests on over 100 crystals, our DFT code's and VASP's mean charges of an element differed by 0.01 e in the median, and by about 0.3 e at most, in perchlorates, where our DFT code's match a calculation with all the electrons."}, "notes": ["Sites are numbered by element in the order of the structure's list, and are given only where an element's atoms differ by 0.05 e or more.", "A Bader charge is not an oxidation state: in a salt it's usually smaller, and in an alloy it also counts how the atoms share the space.", "Our own script averages the atoms' charges, and gives any maximum of the density on a bond between two like atoms of a non-metal or metalloid to those atoms.", "Electrons between the atoms, as in an electride, count as an atom's unless the density has a maximum there.", "The values leave out spin–orbit coupling."], "structure": {"cell": {"a": 4.364, "c": 7.933}, "sites": [["Mg", "4i", 0, 0.5, 0.2299], ["Zn", "1a", 0, 0, 0], ["Zn", "1b", 0, 0, 0.5], ["Zn", "1c", 0.5, 0.5, 0], ["Sn", "1d", 0.5, 0.5, 0.5]], "relaxed_in": "r²SCAN", "starting_structure": "a calculated one from the Alexandria database"}, "values": {"mean_charges_e": {"Mg": 1.51, "Zn": -1.44, "Sn": -1.72}, "charges_of_unlike_sites_e": {"Zn1": -1.75, "Zn2": -0.89, "Zn3": -1.67}, "mean_basin_volumes_Å3": {"Mg": 6.9, "Zn": 28.5, "Sn": 38.1}}, "ground_state": {"method": "r²SCAN", "program": "our DFT code", "energy_above_hull_meV_per_atom": 134, "magnetic_order": "none"}, "run_times": {"this_property": ["Our DFT code, r²SCAN single point with Bader charges (8 atoms, 576 k-points): 19 s on 4 vCPUs (AMD EPYC)."]}}